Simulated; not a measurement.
{"formula": "Ca6ZrS8", "space_group": "Fm-3m", "property": "effective masses", "method": {"name": "r²SCAN without spin–orbit coupling or phonons, as the bare bands' conductivity masses, averaged over each edge's carriers at 300 K", "program": "The DFT code and BoltzTraP2 26.3.1", "known_error": "In our tests against HSE06 with spin–orbit coupling, r²SCAN's mean masses were 8% off for the electrons of 12 semiconductors and 13% off for the holes of nine, which were mostly too light."}, "notes": ["The distance to the next band is the least at one k-point, among the states within 0.1 eV of the edge.", "Spin–orbit coupling splits a degenerate valence top, and in our tests on nine cubic crystals made the holes' density-of-states mass 1.8 times lighter.", "The remaining notes are on the crystal's structure and ground state.", "The gap in r²SCAN is typically 20 to 30% too narrow, by our tests."], "structure": {"cell": {"a": 11.311}, "sites": [["Ca", "24d", 0, 0.25, 0.25], ["Zr", "4a", 0, 0, 0], ["S", "8c", 0.25, 0.25, 0.25], ["S", "24e", 0.2299, 0, 0]], "relaxed_in": "r²SCAN", "starting_structure": "a calculated one, made by putting other elements into a structure from the Materials Project or the Crystallography Open Database and relaxing it with the learned potential PET-OMat"}, "values": {"electron_mass_mₑ": 0.82, "electron_density_of_states_mass_mₑ": 1.9, "effective_density_of_conduction_states_at_300_K_per_cm3": 6.5e+19, "conduction_bottom_at": "Γ", "distance_to_the_next_conduction_band_eV": 0.0, "hole_mass_mₑ": 1.4, "hole_density_of_states_mass_mₑ": 2.7, "effective_density_of_valence_states_at_300_K_per_cm3": 1.1e+20, "valence_top_at": "Γ", "distance_to_the_next_valence_band_eV": 0.0}, "ground_state": {"method": "r²SCAN", "program": "dft", "energy_above_hull_meV_per_atom": 0, "magnetic_order": "none"}, "notes_on_the_results": {"notes": ["Three bands meet at the conduction bottom.", "Three bands meet at the valence top."]}, "run_times": {"this_property": ["r²SCAN single point with band energies, 2 runs (15 atoms, 3×3×3 k-mesh): 10 s (bands at 16 k-points) and 12 s (bands at 10 k-points) on 4 vCPUs (AMD EPYC).", "r²SCAN single point with band energies, 4 runs (15 atoms, 3×3×3 k-mesh): from 13 s (bands at 73 k-points) to 19 s (bands at 320 k-points) on 16 vCPUs (AMD EPYC), summing to 63 s.", "BoltzTraP2, band interpolation and Boltzmann transport (15 atoms, 7 bands, 148 irreducible k-points): 8 s on 4 vCPUs (Intel Xeon).", "Together these used 19 vCPU-minutes."]}}